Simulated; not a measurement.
{"formula": "SrPd2Sb2", "space_group": "P4/nmm", "property": "phonon-limited electrical resistivity", "method": {"name": "An attempt at harmonic phonons and their coupling to the electrons by linear response in PBEsol, with spin–orbit coupling", "program": "dft", "known_error": "In our tests on 16 heavy metals it gave 0.6 to 1.3 times the measured resistivities, and typically 0.85 times."}, "notes": ["The second relaxation has no spin–orbit coupling.", "It's in PBEsol since we don't run r²SCAN's linear response with spin–orbit coupling."], "values": {"resistivity_300K_microohm_cm": null}, "structure": {"origin_choice": 2, "cell": {"a": 4.667, "c": 10.771}, "sites": [["Sr", "2c", 0.25, 0.25, 0.2407], ["Pd", "2a", 0.75, 0.25, 0], ["Pd", "2c", 0.25, 0.25, 0.6279], ["Sb", "2b", 0.75, 0.25, 0.5], ["Sb", "2c", 0.25, 0.25, 0.8735]], "relaxed_in": "r²SCAN", "starting_structure": "a calculated one from the Materials Project"}, "ground_state": {"method": "r²SCAN", "program": "dft", "energy_above_hull_meV_per_atom": 0, "magnetic_order": "none"}, "notes_on_the_results": {"notes": ["No value is given. Its phonons are real at the calculated wavevectors but come out imaginary between them, as they do in a crystal that is nearly unstable, or on a mesh that is too coarse. One such is 1.7i meV, which may be a real instability or the interpolation's fault. There were 2 runs, in which the phonons' mesh, the k-points and the Fermi surface's mesh stood for supercells of the following widths. At 13, 39 and 104 Å, some phonons came out imaginary between the calculated wavevectors. At 17, 34 and 101 Å, the same happened. No larger mesh was tried, by our limits on a calculation's memory and time. For the linear response, the crystal was first relaxed again in PBEsol, where its volume is 2.7% smaller."]}, "run_times": {"this_property": ["PBEsol single point, 2 runs (10 atoms): 6 s (75 k-points) and 18 s (384 k-points) on 4 vCPUs (Intel Xeon).", "PBEsol relaxation (10 atoms, 192 k-points, 5 steps): 17 s on 4 vCPUs (Intel Xeon).", "PBEsol+SOC DFPT electron–phonon coupling with its ground state, Boltzmann resistivity and Eliashberg equations, completed despite an imaginary phonon, 2 runs (10 atoms): 44 min (128 k-points, 16-point q-mesh, 3,456-point fine k- and q-mesh) and 2.0 h (216 k-points, 8-point q-mesh, 4,096-point fine k- and q-mesh) on 60 vCPUs (Intel Xeon).", "Together these used 166 vCPU-hours."]}}